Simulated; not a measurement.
{"material": "amorphous Si₇₅Al₂₅ oxynitride with 13% N", "family": "silicate glasses and oxynitrides", "design": {"base": "Si", "second": "Al", "second_percent": 25, "third": null, "third_percent": 0, "fourth": null, "fourth_percent": 0, "nitrogen": 13}, "nominal_atomic_percent": {"Al": 9.06, "N": 8.29, "O": 55.48, "Si": 27.17}, "method": "The learned potential PET-MAD-S 1.6 cooled 6 melts of about 100 atoms (starting temperature 4000 to 4500 K) at 87 to 98 K/ps, with its pressure corrected to DFT's, to 45% of their starting temperature, and then to 300 K in a few ps. r²SCAN+rVV10 then relaxed each glass's atoms and volume at 0 K. Springs kept the hot anions from pairing. So fast a quench leaves more disorder than a real glass has, and the composition may really crystallise or unmix. VASP then calculated the cells in r²SCAN+rVV10 at one k-point, without spin. A cell counts as relaxed if no force is over 0.15 eV/Å. A learned potential proposes how the ions follow a strain or a field, and directions in which it slides are pinned. That can leave one cell's modulus a fifth too high. The moduli are Voigt's averages, an upper bound. Neighbours are counted within 1.32 times the cation's usual distance to its three nearest anions, and their means are over the cations. The mean bond length averages each kind of bond's median. The formation energy is from the elements' crystals and molecules, whose runs had their own cutoff and k-meshes, with no correction. The electrons' responses are plain r²SCAN's. The spectrum is of independent electrons on a finer mesh, with the empty bands raised by HSE06's shift. Tauc's line is fitted where α is 30,000 to 200,000 per cm, and no gap is given where it ends well below the cells' lowest transitions. The index is at 633 nm, from ε∞ in a finite field, with that spectrum's dispersion.", "check_against_measurements": {"summary": "Against measurements on dense films and bulk glasses of oxides and oxynitrides, this method's mean error, and its root-mean-square error in a change, were: density 1% low and 5% (45 cases); Young's modulus 18% low and 21% (29 cases); index 1% high and 3% (34 cases); dielectric constant κ 3% low and 37% (76 cases); Tauc gap 13% low and 23% (31 cases, and 1 with no value). Over amorphous materials of all sorts, they were 1% high and 2% for 50 bond lengths, and 1% high and 13% for 53 coordination numbers. No formation energy or thermal conductivity was compared.", "properties": {"density": {"bar": "met", "least_change_taken_as_resolved": "12%"}, "Young's modulus": {"bar": "missed, with an error in a change of 21% (23% among films), against a bar of 11% and 64% for predicting no change", "least_change_taken_as_resolved": "26%"}, "refractive index": {"bar": "missed, with an error in a change of 4.1% among films, against a bar of 3.5% and 19% for predicting no change", "least_change_taken_as_resolved": "7%"}, "dielectric constant κ": {"bar": "missed, with an error in a change of 37% (45% among films), against a bar of 15% and 90% for predicting no change", "least_change_taken_as_resolved": "45%"}, "Tauc gap": {"bar": "missed, with an error in a change of 23%, against a bar of 9% and 39% for predicting no change", "least_change_taken_as_resolved": "26%"}, "mean bond length": {"bar": "missed, with an error in a change of 2.7% among films, against a bar of 2% and 22% for predicting no change", "least_change_taken_as_resolved": "4%"}, "mean coordination number": {"bar": "missed, with an error in a change of 13% (15% among films), against a bar of 10% and 69% for predicting no change", "least_change_taken_as_resolved": "17%"}}}, "density_g_per_cm3": {"mean": 2.447, "standard_error": 0.031, "cells": 6}, "youngs_modulus_gpa": {"mean": 95.093, "standard_error": 3.885, "cells": 6}, "refractive_index": {"mean": 1.565, "standard_error": 0.01, "cells": 4}, "static_dielectric_constant": {"mean": 5.041, "standard_error": 0.15, "cells": 4}, "tauc_gap_ev": {"mean": 6.03, "standard_error": 0.093, "cells": 4}, "mean_coordination": {"mean": 4.009, "standard_error": 0.017, "cells": 6}, "mean_bond_length_angstrom": {"mean": 1.673, "standard_error": 0.003, "cells": 6}, "formation_energy_ev_per_atom": {"mean": -2.694, "standard_error": 0.007, "cells": 6}, "reuss_lower_bound_on_youngs_modulus_gpa": 88.286, "neighbours": {"Al": {"N": {"number": 0.759, "median_distance_angstrom": 1.872}, "O": {"number": 3.296, "median_distance_angstrom": 1.766}}, "N": {"Al": {"number": 0.82, "median_distance_angstrom": 1.872}, "Si": {"number": 2.18, "median_distance_angstrom": 1.714}}, "O": {"Al": {"number": 0.533, "median_distance_angstrom": 1.766}, "Si": {"number": 1.635, "median_distance_angstrom": 1.62}}, "Si": {"N": {"number": 0.665, "median_distance_angstrom": 1.714}, "O": {"number": 3.329, "median_distance_angstrom": 1.62}}}, "spectrum": {"note": "Near and below the gap it includes the defect states that so fast a quench leaves.", "photon_energy_ev": [5.0, 5.5, 6.0, 6.5, 7.0, 7.5, 8.0, 8.5, 9.0], "epsilon_2": [0.004, 0.007, 0.033, 0.075, 0.184, 0.296, 0.5, 0.741, 1.033]}, "notes_on_the_results": {"remarks": ["HSE06's highest filled and lowest empty levels at Γ, which may be a defect's, lie 3.53, 4.92, 5.20, 4.47 eV apart in the cells. It puts the six levels on each side of the gap 1.02 eV further apart, on average, than r²SCAN does.", "Tauc's line is fitted to the cells' mean r²SCAN spectrum of independent electrons, raised by that much, where α is 30,000 to 200,000 cm⁻¹. α first reaches 10,000 cm⁻¹ at 6.25 eV and 100,000 cm⁻¹ at 7.95 eV.", "The cells' own indices are 1.587, 1.577, 1.554, 1.541, and those cells' mean density is 2.440 g/cm³."]}, "run_times": ["melt and quench on the learned potential PET-MAD-S 1.6 (with VASP's single points, to correct its pressure), 6 runs (97 to 102 atoms): 6,839 to 7,960 s each on 4 vCPUs (AMD EPYC).", "r²SCAN+rVV10 relaxation in VASP, 6 runs (97 to 102 atoms): 303 to 1,054 s each on 16 vCPUs (AMD EPYC, Intel Xeon).", "r²SCAN response to a field in VASP, 4 runs (97 to 102 atoms): 682 to 2,407 s each on 16 vCPUs (AMD EPYC, Intel Xeon).", "r²SCAN response to a field in VASP (again, by damped steps, as the Born charges had missed their sum rule), 2 runs (102 atoms): 2,057 to 2,162 s each on 16 vCPUs (AMD EPYC).", "r²SCAN+rVV10 force constants in VASP, 4 runs (97 to 102 atoms): 551 to 771 s each on 16 vCPUs (AMD EPYC, Intel Xeon).", "r²SCAN+rVV10 elastic constants in VASP, 6 runs (97 to 102 atoms): 564 to 1,145 s each on 16 vCPUs (AMD EPYC, Intel Xeon).", "HSE06 levels in VASP, 4 runs (97 to 102 atoms): 154 to 241 s each on 16 vCPUs (AMD EPYC).", "r²SCAN optical spectrum in VASP, 4 runs (97 to 102 atoms): 500 to 697 s each on 16 vCPUs (AMD EPYC)."]}